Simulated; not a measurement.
{"what": "the N 1s and Ga 2p XPS lines at a defect", "defect": "interstitial H", "place": "3.5 Å into the GaN from interface 2, the N face, (000-1), of GaN under Al₂O₃", "stack": "Al₂O₃ on GaN(0001)", "model": "The clean cell has 285 atoms and is 11.5 × 11.5 Å in the plane. It repeats 13 Å of GaN and 11 Å of amorphous Al₂O₃, with no vacuum. The cell is a periodic stack of 13 Å of GaN(0001), at its own r²SCAN lattice in the plane, and 11 Å of amorphous Al₂O₃, of about 3.2 g/cm³. The channel's two faces have 14 Ga–O, 12 N–Al, 3 N–H and 1 Ga–H bonds. The film has just enough oxygen to close every shell. The learned potentials NEP89 and PET-MAD melted the film and cooled it over about 110 ps, with restraints that kept the faces' chosen bonds, the layers and a small dipole, and hindered its crystallising. It was chosen from several such quenches for a clean gap and a weak field in the channel, in r²SCAN. r²SCAN made and undid 24 defects in it, to let it settle, and relaxed its atoms and its period. A real interface has many local structures, and this is only one model. The disorder of so small a cell leaves a built-in field of about 0.9 V/nm in the film, in HSE06, which shifts its levels with depth. The Al₂O₃ has partly ordered, following the crystal, with its O in five planes, so it is no true glass, though its band edges are taken as the glass's.", "method": "XPS binding energies by ΔSCF in VASP 6.6.1, with plane waves to 420 eV and PAW potentials, in the screened hybrid HSE06, the meta-GGA r²SCAN and the GGA PBEsol, each self-consistent. A binding energy is the total energy with one core electron taken from one atom, less the ground state's, with the atoms held. The valence electrons relax about the hole. The hole is spherical and has no spin, and the other core electrons are frozen, so there are no multiplets, spin–orbit splittings, satellites or widths. The structures were relaxed beforehand in our DFT code's HSE06. The runs have the one k-point (¼, ¼, ¼). The electron leaves the cell, and the hole's periodic images are removed by this study's own solution of Komsa and Pasquarello's model, with the layers' calculated optical permittivities. That leaves a lone hole at its nearest interface, with the thick layer on each side going on for ever, and with any layer of under 8.5 Å between them as it is. No layer has free carriers. The defect has the lowest form that a search found near its site, from starts that were built by rule or proposed by learned potentials. It's named as it was built, and its bonds show what it became. Only a few of the added and near atoms have a hole. Most near ones were picked for a bond to an added atom or for the largest change of their potential in our DFT code, so they aren't typical. Each charge has the spin that a search for lower electronic states found in our DFT code, and keeps it with the hole. Of the charges that stayed at the defect, those given are up to three that HSE06 has lowest as the Fermi level crosses the gap of GaN, with the one at its top, and the neutral one of a bare O vacancy. None under −4 was tried, and those over +4 only for some impurities and added protons. The defect's own images are removed by that model too, with static permittivities, and its cell is lined up with the clean stack at the far atoms. The PAW files are Al_GW, Ga_d, H, N and O. VASP's warning from BRMIX comes once, as a charged cell's run starts from neutral atoms' densities, and is harmless there. Where mixing didn't settle, a run went on by direct minimisation, and any error from FEXCP is that first try's.", "known_errors": "Against measurements, this study's HSE06 values (r²SCAN's at metals) were off on average by 0.32 eV (28.4%) in 55 shifts of atoms at interfaces or defects (with the right sign in 50 of the 51 of 0.3 eV or more), 0.33 eV (12.1%) in 16 shifts between layers (with the right sign in 16 of the 16 of 0.3 eV or more) and 0.42 eV (42% of a typical shift of 1 eV) in 38 lines counted from another element's or from a metal's Fermi level. Our marks are 25% with nine right signs in ten for each of the first two groups, and 0.5 eV for the third. By those, the first misses. Without GeO₂'s values, whose miss led us to change Ge's PAW file, the first group was 0.29 eV (26.6%) off, and the first misses. 49 more measured values have no calculated one. A measured peak's assignment to a bonding is itself often inferred, and some were measured on another shell, as Ga's and Ge's 3d. Of the shifts in the first two groups, Ga's 6 were 0.39 eV (55%) off, too small. As a test of the frozen core, HSE06's shifts between gas molecules were set against all-electron ΔSCF in PySCF: N 1s was, on average over 5 shifts, 0.07 eV (2%) off; Ga 2p was, on average over 2 shifts, 0.08 eV (5%) too large. In r²SCAN, a cell of twice the area moved six shifts in three clean stacks by up to 0.04 eV (4% of a shift of 1 eV), and a 4 × 4 mesh of k-points by up to 0.01. A shift between two layers includes this model's interface dipole. Its error can only be judged from the band offsets, which have the functional's own error too. In our DFT code's HSE06 its barrier for holes from GaN into amorphous Al₂O₃, at its (0001) face, is 0.65 eV (60%) under the median of 5 laboratories' measurements, which span 1.4 eV. In our DFT code's HSE06 its barrier for holes from GaN into amorphous Al₂O₃, at its (000-1) face, is 0.56 eV (28%) under one laboratory's measurement. Over this study's defects the size checks average 0.02, 0.03 and 0.07 eV at charges 0, ±1 and ±2 (about 9, 3 and 6% of the initial-state changes), though far-reaching forms have none. At ±3 and ±4, where few have one, the correction for the defect's images averages 0.4 eV (25%). No higher charge has one, so those are the least sure. ", "conventions": "A shift is positive where the binding energy is higher, and counts from a layer's mean line in the clean stack: N 1s and Ga 2p from that of the GaN. A mean line is that of the layer's regular inner atoms, with their mean initial state and the mean screening of up to three of them. A shift's initial-state part is that of the core's Kohn–Sham level in the ground state, and its final-state part is the rest, which comes from how the hole is screened. Each binding energy is calculated as a difference from the same line in a gas, and put on an absolute scale by the measured N 1s at 405.56 eV in NH₃ (as given in Huang, J. Chem. Theory Comput., 20, 7990, 2024). A shift uses no measured value. The valence edge of GaN is its bulk's, at the layer's middle in the clean stack, in each functional's own bands, and a crystal's includes spin–orbit coupling. Its distance from this cell's last filled level is our DFT code's, with r²SCAN's for PBEsol. A measurement from the Fermi level is higher by that level's height over the edge. An IAO charge is an atom's charge in our DFT code's intrinsic atomic orbitals, in HSE06, without the hole. Atoms keep their numbers in the clean stack. A depth counts from the plane that divides two layers, which an interface's own atoms can lie on either side of. Interface 1 is the Ga face, (0001), of GaN under Al₂O₃. Interface 2 is the N face, (000-1), of GaN under Al₂O₃. Added atoms follow the last. A change is an atom's binding energy with the defect, less its own in the clean stack. Places in Å count from the defect's centre, with z across the layers. A size check is what a cell of twice the area, relaxed again, would add to a line's initial-state part, going by the potential at that atom in our DFT code's HSE06. The values don't include it.", "mean_lines_of_the_clean_stack": [{"line": "Ga 2p", "layer": "GaN", "inner_atoms": 45, "of_which_a_hole_counts_in_the_mean": 1, "shift_eV": "the zero", "Ga 2p binding energy from the valence edge of GaN, less that of gaseous GaCl₃ from the vacuum, eV": {"HSE06": -11.11, "r²SCAN": -10.53, "PBEsol": -10.21}, "standard_deviation_of_their_initial_state_shifts_in_PBEsol_eV": 0.05, "slope_of_the_layer's_initial_state_shifts_along_z_in_PBEsol_eV_per_nm": -0.08, "part of the line that is screening by the other layers, in the continuum model, eV": 0.04}, {"line": "N 1s", "layer": "GaN", "inner_atoms": 45, "of_which_a_hole_counts_in_the_mean": 1, "shift_eV": "the zero", "N 1s binding energy from the valence edge of GaN, eV": {"HSE06": 395.28, "r²SCAN": 395.74, "PBEsol": 396.2}, "standard_deviation_of_their_initial_state_shifts_in_PBEsol_eV": 0.04, "slope_of_the_layer's_initial_state_shifts_along_z_in_PBEsol_eV_per_nm": -0.08, "part of the line that is screening by the other layers, in the continuum model, eV": 0.04}], "the_same_atoms_in_the_clean_stack": [{"atom": "N7", "place": "0.8 Å into the GaN from interface 2", "bonds_angstrom": {"Ga21": 1.934, "Ga20": 1.939, "Ga25": 1.962, "Al202": 2.095}, "iao_charge": -0.86, "N 1s shift, eV": {"HSE06": -0.28, "r²SCAN": -0.27, "PBEsol": -0.26}, "parts_of_PBEsol's_shift_eV": {"initial_state": -0.31, "final_state": 0.05}}, {"atom": "Ga17", "place": "1.5 Å into the GaN from interface 2", "bonds_angstrom": {"N3": 1.95, "N1": 1.958, "N2": 1.959, "N32": 1.971}, "iao_charge": 0.86, "Ga 2p shift, eV": {"HSE06": 0.3, "r²SCAN": 0.29, "PBEsol": 0.28}, "parts_of_PBEsol's_shift_eV": {"initial_state": 0.19, "final_state": 0.09}}, {"atom": "N2", "place": "0.8 Å into the GaN from interface 2", "bonds_angstrom": {"Ga23": 1.942, "Ga17": 1.959, "Ga20": 1.964, "Al188": 1.979}, "iao_charge": -0.88, "N 1s shift, eV": {"HSE06": 0.01, "r²SCAN": 0.0, "PBEsol": 0.0}, "parts_of_PBEsol's_shift_eV": {"initial_state": -0.13, "final_state": 0.13}}], "with_the_defect": [{"charge": "+1", "net_spin_moment_mu_B": 0, "Fermi levels at which our DFT code's HSE06 has it lowest of the charges that stayed at the defect, in eV over the valence edge of GaN where that layer comes nearest, in a gap of 3.21 eV": [0.0, 3.01], "place": "2.3 Å into the GaN from interface 2", "new_bonds_angstrom": {"N7–H286": 1.01}, "broken_bonds_angstrom": {"N7–Al202": 2.96}, "atoms_with_a_hole": [{"atom": "N7", "which": "bonded to the added H", "place": "1.3 Å into the GaN from interface 2", "bonds_angstrom": {"H286": 1.014, "Ga20": 1.956, "Ga21": 1.962, "Ga25": 1.973}, "iao_charge": -0.81, "N 1s shift, eV": {"HSE06": 0.89, "r²SCAN": 0.91, "PBEsol": 0.77}, "parts_of_PBEsol's_shift_eV": {"initial_state": 0.35, "final_state": 0.42}, "change_eV": {"HSE06": 1.16, "r²SCAN": 1.18, "PBEsol": 1.03}, "parts_of_PBEsol's_change_eV": {"initial_state": 0.66, "final_state": 0.37}, "size_check_eV": 0.05}, {"atom": "Ga17", "which": "3.7 Å from the defect's centre", "place": "1.6 Å into the GaN from interface 2", "bonds_angstrom": {"N1": 1.954, "N3": 1.958, "N32": 1.962, "N2": 1.965}, "iao_charge": 0.86, "Ga 2p shift, eV": {"HSE06": 0.62, "r²SCAN": 0.59, "PBEsol": 0.56}, "parts_of_PBEsol's_shift_eV": {"initial_state": 0.47, "final_state": 0.09}, "change_eV": {"HSE06": 0.31, "r²SCAN": 0.3, "PBEsol": 0.28}, "parts_of_PBEsol's_change_eV": {"initial_state": 0.28, "final_state": 0.0}, "size_check_eV": 0.06}, {"atom": "N2", "which": "3.5 Å from the defect's centre", "place": "0.8 Å into the GaN from interface 2", "bonds_angstrom": {"Ga20": 1.931, "Ga23": 1.956, "Ga17": 1.965, "Al188": 1.982}, "iao_charge": -0.88, "N 1s shift, eV": {"HSE06": 0.43, "r²SCAN": 0.41, "PBEsol": 0.38}, "parts_of_PBEsol's_shift_eV": {"initial_state": 0.25, "final_state": 0.13}, "change_eV": {"HSE06": 0.42, "r²SCAN": 0.41, "PBEsol": 0.38}, "parts_of_PBEsol's_change_eV": {"initial_state": 0.39, "final_state": -0.01}, "size_check_eV": 0.06}], "near_atoms_angstrom": {"H286": [0.0, 0.0, 0.0], "N7": [-0.03, 0.02, -1.01], "Ga52": [-0.01, 0.02, 1.99], "Ga25": [1.84, 0.57, -0.71], "Ga20": [-0.52, -1.85, -0.72], "Ga21": [-1.43, 1.35, -0.65], "N35": [-0.47, -1.78, 1.27], "N40": [1.76, 0.53, 1.28], "N36": [-1.35, 1.3, 1.31], "N6": [0.9, -3.05, -1.21], "N8": [-0.91, 3.08, -1.28], "N10": [3.1, -0.75, -1.33], "N11": [2.21, 2.31, -1.41], "N3": [-3.13, 0.81, -1.38], "N2": [-2.23, -2.31, -1.48], "Ga24": [2.65, -2.48, -0.58], "Ga51": [0.86, -3.03, 1.95], "Ga17": [-3.49, -1.0, -0.73]}, "PBEsol's initial-state changes of the near atoms' lines, with no hole, eV": {"N7 1s": 0.66, "Ga52 2p": 0.48, "Ga25 2p": 0.43, "Ga20 2p": 0.46, "Ga21 2p": 0.49, "N35 1s": 0.23, "N40 1s": 0.23, "N36 1s": 0.24, "N6 1s": 0.32, "N8 1s": 0.35, "N10 1s": 0.35, "N11 1s": 0.34, "N3 1s": 0.39, "N2 1s": 0.39, "Ga24 2p": 0.26, "Ga51 2p": 0.17}}, {"charge": "−1", "net_spin_moment_mu_B": 0, "Fermi levels at which our DFT code's HSE06 has it lowest of the charges that stayed at the defect, in eV over the valence edge of GaN where that layer comes nearest, in a gap of 3.21 eV": [3.02, 3.21], "place": "2.2 Å into the GaN from interface 2", "new_bonds_angstrom": {"Ga17–H286": 1.76, "Ga20–H286": 1.8, "Ga21–H286": 1.86}, "atoms_with_a_hole": [{"atom": "N7", "which": "2.4 Å from the defect's centre", "place": "0.7 Å into the GaN from interface 2", "bonds_angstrom": {"Ga25": 1.936, "Ga21": 1.968, "Ga20": 1.98, "Al202": 1.992}, "iao_charge": -0.89, "N 1s shift, eV": {"HSE06": -0.98, "r²SCAN": -0.96, "PBEsol": -0.92}, "parts_of_PBEsol's_shift_eV": {"initial_state": -0.96, "final_state": 0.04}, "change_eV": {"HSE06": -0.7, "r²SCAN": -0.69, "PBEsol": -0.66}, "parts_of_PBEsol's_change_eV": {"initial_state": -0.65, "final_state": -0.01}, "size_check_eV": -0.03}, {"atom": "Ga17", "which": "bonded to the added H", "place": "1.6 Å into the GaN from interface 2", "bonds_angstrom": {"H286": 1.764, "N3": 1.987, "N2": 2.002, "N32": 2.02, "N1": 2.029}, "iao_charge": 0.82, "Ga 2p shift, eV": {"HSE06": -0.47, "r²SCAN": -0.48, "PBEsol": -0.47}, "parts_of_PBEsol's_shift_eV": {"initial_state": -0.52, "final_state": 0.05}, "change_eV": {"HSE06": -0.77, "r²SCAN": -0.77, "PBEsol": -0.75}, "parts_of_PBEsol's_change_eV": {"initial_state": -0.71, "final_state": -0.04}, "size_check_eV": -0.03}, {"atom": "N2", "which": "2.4 Å from the defect's centre", "place": "0.7 Å into the GaN from interface 2", "bonds_angstrom": {"Ga23": 1.912, "Al188": 1.915, "Ga20": 1.996, "Ga17": 2.002}, "iao_charge": -0.91, "N 1s shift, eV": {"HSE06": -0.85, "r²SCAN": -0.83, "PBEsol": -0.81}, "parts_of_PBEsol's_shift_eV": {"initial_state": -0.91, "final_state": 0.1}, "change_eV": {"HSE06": -0.85, "r²SCAN": -0.84, "PBEsol": -0.8}, "parts_of_PBEsol's_change_eV": {"initial_state": -0.78, "final_state": -0.02}, "size_check_eV": -0.03}], "near_atoms_angstrom": {"H286": [0.0, 0.0, 0.0], "Ga17": [-1.58, -0.44, -0.65], "Ga20": [1.22, -1.12, -0.69], "Ga21": [0.43, 1.7, -0.63], "N35": [1.36, -1.27, 1.34], "N32": [-1.8, -0.48, 1.36], "N36": [0.46, 1.85, 1.36], "N3": [-1.38, 1.39, -1.39], "N7": [1.8, 0.59, -1.5], "N2": [-0.45, -1.86, -1.5], "Ga47": [-0.43, -1.73, 1.96], "Ga52": [1.77, 0.53, 1.94], "Ga48": [-1.31, 1.29, 1.97], "O243": [-0.13, -0.02, -3.58], "Ga23": [-0.87, -3.53, -0.67], "Ga18": [-2.64, 2.58, -0.6], "Ga25": [3.51, 1.07, -0.74]}, "PBEsol's initial-state changes of the near atoms' lines, with no hole, eV": {"Ga17 2p": -0.71, "Ga20 2p": -0.63, "Ga21 2p": -0.57, "N35 1s": -0.53, "N32 1s": -0.56, "N36 1s": -0.44, "N3 1s": -0.73, "N7 1s": -0.65, "N2 1s": -0.78, "Ga47 2p": -0.34, "Ga52 2p": -0.32, "Ga48 2p": -0.33, "O243 1s": -0.26, "Ga23 2p": -0.37, "Ga18 2p": -0.38, "Ga25 2p": -0.32}}], "agreement_of_the_functionals_on_the_changes": {"margin": 0.1, "all methods": {"on_each_atom's_sign": {"agree": 6, "disagree": 0}, "on_each_pair's_order": {"agree": 12, "disagree": 0, "too_close_to_tell": 3}}, "r²SCAN against HSE06": {"on_each_atom's_sign": {"agree": 6, "disagree": 0}, "on_each_pair's_order": {"agree": 13, "disagree": 0, "too_close_to_tell": 2}, "mean_difference": 0.00333, "mean_absolute_difference_as_percent_of_the_mean_size": 1.4, "mean_absolute_difference_in_changes_between_atoms_as_percent_of_their_mean_size": 1.5}, "PBEsol against HSE06": {"on_each_atom's_sign": {"agree": 6, "disagree": 0}, "on_each_pair's_order": {"agree": 12, "disagree": 0, "too_close_to_tell": 3}, "mean_difference": -0.015, "mean_absolute_difference_as_percent_of_the_mean_size": 7.4, "mean_absolute_difference_in_changes_between_atoms_as_percent_of_their_mean_size": 8.1}}, "median minutes for one hole on 32 CPUs, with each functional starting from the last one's orbitals": {"PBEsol": 6.2, "r²SCAN": 6.8, "HSE06": 48.6}, "run_times": ["single points of the ground state in VASP, in PBEsol, then r²SCAN, then HSE06, 3 runs (285 to 286 atoms): 3,643 to 4,308 s each on 32 vCPUs (AMD EPYC, Intel Xeon).", "single points with a core hole in VASP, in PBEsol, then r²SCAN, then HSE06, 11 runs (285 to 286 atoms): 2,692 to 4,773 s each on 32 vCPUs (AMD EPYC)."]}